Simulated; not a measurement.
{"formula": "CsBaNp2O7", "space_group": "P4/mmm", "property": "magnetic ground state among collinear orders", "method": {"name": "r²SCAN", "program": "dft", "known_error": "On compounds of Ce, Yb and the actinides in our tests, it told rightly whether a magnet has a net moment or is an antiferromagnet in 29 of 41, and gave moments to 30 of 43 that have no magnetic order."}, "notes": ["The moments are spins alone, and a site's is that within a sphere whose radius is about 0.4 of its atom's shortest bond.", "A label such as O2 counts that element's sites, in the structure's order.", "The values with spin–orbit coupling rest on a further run, with no atom moved and the spins started along c. All the others leave it out. A small change in an actinide's spin doesn't show that the coupling matters little.", "A partly filled 5f shell has several states in r²SCAN, and a calculation can end in one that is up to 0.1 eV per atom above the lowest, with another gap and another ranking of the magnetic orders.", "The moments on neptunium are the spins alone, without the orbital moment, which opposes the spin and is usually as large or larger. The real moments on neptunium, and their order, may be quite different, or they may vanish.", "The fillings of the 5f orbitals in these states weren't compared, so some of the difference between them may not be a coupling of the spins.", "r²SCAN puts the filled 5f levels of neptunium too high and the empty ones too low, so the real gap may be much wider than r²SCAN's, as it was by 1.5 to 2 eV in our tests of three dioxides.", "The ground state's two gaps alone don't show whether spin–orbit coupling has inverted the bands.", "With spin–orbit coupling a gap in r²SCAN is usually too narrow, unless the bands are inverted, so it needn't be nearer the real one than the gap without."], "caution": "Some of these results are doubtful; see the notes after them.", "values": {"magnetic_order": "ferromagnetic", "kind_of_order_is_decided_in_this_method": true, "net_moment_μB_per_formula_unit": 1.0, "magnetisation_T": 0.057, "site_moments_μB": {"Np": [1.04, -0.12], "O2": [0.0, -0.07]}, "with_spin_orbit": {"sizes_of_spin_moments_μB": {"Np": {"from": 0.17, "to": 0.94}}, "net_spin_moment_μB_per_formula_unit": 0.84}, "without_it_on_the_same_k_points": {"sizes_of_spin_moments_μB": {"Np": {"from": 0.12, "to": 1.04}}, "net_spin_moment_μB_per_formula_unit": 1.0}, "list_of_orders": [{"order": "spins opposed in none of the Np–Np pairs at 4.30 Å, all at 4.33 Å and all at 6.66 Å (1.3 μB on Np)", "energy_meV_per_magnetic_atom": -19.6}, {"order": "spins opposed in none of the Np–Np pairs at 4.30 Å, all at 4.33 Å and none at 6.66 Å (1.3 μB on Np)", "energy_meV_per_magnetic_atom": -18.1}, {"order": "spins opposed in none of the Np–Np pairs at 4.30 Å, none at 4.33 Å and all at 6.66 Å (1.3 μB on Np)", "energy_meV_per_magnetic_atom": -1.3}, {"order": "parallel spins (1.3 μB on Np)", "energy_meV_per_magnetic_atom": 0}]}, "structure": {"cell": {"a": 4.303, "c": 11.003}, "sites": [["Cs", "1a", 0, 0, 0], ["Ba", "1b", 0, 0, 0.5], ["Np", "2h", 0.5, 0.5, 0.303], ["O", "1d", 0.5, 0.5, 0.5], ["O", "2h", 0.5, 0.5, 0.1337], ["O", "4i", 0, 0.5, 0.3262]], "relaxed_in": "r²SCAN", "starting_structure": "a calculated one from the Alexandria database"}, "ground_state": {"method": "r²SCAN", "program": "dft", "energy_above_hull_meV_per_atom": 90}, "notes_on_the_results": {"notes": ["By their coarse meshes of k-points, the list's energies can be several meV off.", "This is the lowest state found from 17 collinear starts. The list's distances and energies, per magnetic atom, are from rougher runs with fewer k-points, on the structure relaxed from parallel spins. With the full k-points, and relaxed only where that promised a gain, the best other state lies 61 meV per magnetic atom higher. The list leaves out further states, from +2.2 up. The atoms that count as magnetic here are half of the Np.", "In its magnetic order, a distortion shifts atoms by up to 0.07 Å, which is averaged out in the structure that is given. Before that averaging, half of Np has 6 O (1 at 1.85, 1 at 2.11 and 4 at 2.23 Å) and half has 6 O (1 at 1.87, 4 at 2.11 and 1 at 2.23 Å)."]}}